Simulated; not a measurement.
{"title": "On bare β-Ga₂O₃(010), one Ga atom takes 2 dmae", "sort": "removal by an acid", "process": "A model of a step in thermal atomic layer etching. Materials and reagents are varied systematically, so this pair needn't be a known or workable etch.", "surface": "bare β-Ga₂O₃(010). The reacting atom is one of the top Ga atoms, chosen for its low coordination. It starts with 3 O as neighbours.", "notation": "Each energy is that of its equation's right side less the left, so it's negative where energy is released. What isn't in square brackets is a gas. dmae is 2-dimethylaminoethoxide.", "series": [{"series": "On oxides, a metal atom takes 2 dmae", "what_changes": "the surface", "here": "bare β-Ga₂O₃(010)"}, {"series": "On bare β-Ga₂O₃(010), one Ga atom takes 2 of an anionic ligand", "what_changes": "the ligand", "here": "dmae"}, {"series": "On bare β-Ga₂O₃(010), one Ga atom takes one dmae after another", "what_changes": "their number", "here": 2}], "method": {"slab": "The slab was cut from the bulk crystal, with 6 planes, of which the lowest 2 are held. Its back is bare and relaxed. For this record DFT relaxed all but the 40 held atoms of the slab's 120 (Ga₄₈O₇₂), in a periodic cell of 11.59 by 12.21 Å at 104° (1.37 nm²) that is 27.5 Å high.", "dft": "Plane-wave PAW DFT in our DFT code, with a cutoff of 570 eV (around which the plane waves fade out), the Γ point alone, Gaussian smearing of 0.02 eV and a dipole correction. Each gas is one molecule in a box, at the same cutoff. Structures were converged on r²SCAN+rVV10's own forces, to 0.03 eV/Å unless a doubt says otherwise, by our optimiser, in which a learned potential only chooses the next point. Each energy is then a single point with a search for lower electronic states, magnetic ones included. The values in HSE06-D3(BJ), rev-vdW-DF2, RPBE and ωB97M-V are such single points on r²SCAN+rVV10's structures, and not those methods' own minima or saddles. RPBE has no dispersion term, so can put a state that dispersion binds, as it does a large adsorbed molecule, far too high.", "search": "Each changed surface was searched with the potential PET-MAD-S 1.6, learned from r²SCAN without spin, with D3(BJ) added, in 480 to 528 relaxations from random starts, short hot dynamics, ligands placed anew, hops of anions and hops of protons. Only forms in which every ligand is whole and bonded to the reacting atom, and no other metal atom has moved by over 1.6 Å, were counted. Those counts include a deeper search, from new starts and with more moves of anions, for the surface with 1 dmae on its Ga atom and 1 H on its O atoms and the surface with 2 dmae on its Ga atom and 2 H on its O atoms. Molecules' shapes and spins were searched with the learned potential OrbMol-v2. DFT relaxed the lowest one or few of each, and its own lowest is given. A lower form may exist."}, "known_errors": ["This sort missed our check against whether acetylacetone etches oxide powders continuously, a little or not at all, which tests only an order. Over 9 cases, the energy of an atom's whole removal from one flat face in r²SCAN+rVV10 put 7 of 20 like pairs (35%) in the measured order, where the mark was 75% and chance gives 50%. So these energies alone don't tell which oxides an acid etches. No other acid was tested. Split afterwards, 4 of 6 pairs of one valence were right, but only 3 of the other 14. The likely reason is that these energies lack the entropy of the gas that is used up, and so favour a metal that takes more ligands.", "A search with twice the effort and another seed led DFT to a form of one of the changed surfaces over 0.1 eV lower in 11 of 46 repeated cases (by up to 1.33 eV). Those repeats were made without any deeper search. On halides, slabs with 1.5 to 2.1 times the atoms changed 12 cases' energies by 0.076 eV on average (2.1% of their mean size), and by at most 0.22. VASP, on the same structures and where it found the same total moments, changed 26 cases' energies by 0.035 eV on average (1.3% of their mean size), and by at most 0.18. A finer k-mesh changed 24 cases' energies by 0.007 eV on average (0.2% of their mean size), and by at most 0.08.", "With two or more ligands on the atom, one search alone can miss a far lower form. ", "Molecules and crystals passed our check of the changes between like cases, against measured or tabulated enthalpies, which include the vibrations that these energies lack. r²SCAN+rVV10's mean errors, with their shares of the enthalpies' mean size, were 0.17 eV (5%) for 19 sublimations of halides, 0.10 eV (9%) for 13 gaseous dimers and adducts, 0.31 eV (33%) for 9 gas reactions that each exchange two to four F for Cl (half of it from InF₃ alone) and 0.33 eV (35%) for 4 reactions that form gaseous acetylacetonates. In the first two groups its values mostly lie above the enthalpies. On r²SCAN+rVV10's structures the four shares were 4, 8, 50 and 52% in HSE06-D3(BJ); 11, 10, 39 and 46% in rev-vdW-DF2; 43, 42, 41 and 53% in RPBE; 4, 5, 35 and 24% in ωB97M-V.", "Energies are electronic ones, extrapolated to no smearing, with no zero-point, thermal or entropy terms and no spin–orbit coupling. They hold for this slab and coverage, and the slab's size wasn't varied for this case.", "These are differences between minima. No barrier was calculated, nor any decomposition of the ligands, and each gas is the one written molecule, though some would condense or form larger ones."], "values": [{"quantity": "energy to take up the last ligand from its acid", "definition": "[the surface with 1 dmae on its Ga atom and 1 H on its O atoms] + Hdmae → [the surface with 2 dmae on its Ga atom and 2 H on its O atoms]", "eV": {"r²SCAN+rVV10": -3.14, "HSE06-D3(BJ)": -2.96, "rev-vdW-DF2": -2.62, "RPBE": -0.92, "ωB97M-V": -3.15}, "agreement": "The 4 methods with dispersion agree on the sign, and span 0.53 eV, or 17% of r²SCAN+rVV10's value. RPBE, without dispersion, has the same sign as r²SCAN+rVV10."}], "notes": ["With 1 dmae, 1 of the surface's own O has changed site. That state's energy includes this, on which the methods can differ much.", "With 2 dmae, 1 of the surface's own O has changed site. That state's energy includes this, on which the methods can differ much."], "states": {"about": "All of these are r²SCAN+rVV10's, unless a key names another method. An atom's number is its place in the cell, and a bonded neighbour is any atom within about 1.3 times the sum of the covalent radii. A slab's gap and edges are those of the whole thin slab at its k-points, surface states and underside included, so they aren't the material's own. The dipole is the whole cell's, and is positive where its positive end is on top. Numbers differ from state to state. Positions are those of the reacting atom, its ligands and their bonded neighbours, or of the atoms around a vacancy, with the vacuum along +z.", "each": [{"state": "the starting surface", "formula": "Ga₄₈O₇₂", "bonded_neighbours_Å": {"Ga104": "O111 1.73, O116 1.79, O98 1.83"}, "bonds_that_tie_it_to_the_surface_Å": {"Ga104": [1.73, 1.79, 1.83]}, "bader_charges_e": {"Ga104": 1.85}, "gap_eV": {"r²SCAN+rVV10": 1.92, "HSE06-D3(BJ)": 3.11}, "band_edges_from_the_vacuum_eV": {"r²SCAN+rVV10": {"highest_filled": -6.41, "lowest_empty": -4.48}, "HSE06-D3(BJ)": {"highest_filled": -7.19, "lowest_empty": -4.08}}, "dipole_e_Å": 0.0, "positions_Å": "O98 4.44 11.78 12.22; Ga104 4.29 10.41 13.43; O111 2.68 9.92 13.80; O116 5.84 9.57 13.76"}, {"state": "the surface with 1 dmae on its Ga atom and 1 H on its O atoms", "formula": "Ga₄₈C₄H₁₁NO₇₃", "other_starts_relaxed_by_dft_lie_higher_by_eV": [0.05, 0.22, 0.44, 0.45, 0.54, 0.64], "bonded_neighbours_Å": {"Ga104": "O98 1.81, O116 1.82, O122 1.88, N125 2.06", "H121": "O111 0.97"}, "bonds_that_tie_it_to_the_surface_Å": {"Ga104": [1.81, 1.82]}, "ligands'_bonds_to_metal_atoms_Å": ["dmae: O122–Ga85 2.07, O122–Ga104 1.88, N125–Ga104 2.06"], "rise_from_its_starting_place_Å": 0.28, "bader_charges_e": {"Ga104": 1.89, "O122": -1.23, "N125": -1.1, "sum over the ligands": -0.49}, "gap_eV": {"r²SCAN+rVV10": 1.92, "HSE06-D3(BJ)": 3.11}, "dipole_e_Å": 1.12}, {"state": "the surface with 2 dmae on its Ga atom and 2 H on its O atoms", "formula": "Ga₄₈C₈H₂₂N₂O₇₄", "other_starts_relaxed_by_dft_lie_higher_by_eV": [0.07, 0.17, 0.19, 0.39], "bonded_neighbours_Å": {"Ga104": "O98 1.79, O116 1.80, O122 1.86, O139 1.89", "H121": "O118 1.04", "H138": "O111 0.97"}, "bonds_that_tie_it_to_the_surface_Å": {"Ga104": [1.79, 1.8]}, "ligands'_bonds_to_metal_atoms_Å": ["dmae: O122–Ga102 2.11, O122–Ga104 1.86, N125–Ga102 2.29", "dmae: O139–Ga85 2.15, O139–Ga104 1.89, N142–Ga108 2.15"], "rise_from_its_starting_place_Å": 0.17, "bader_charges_e": {"Ga104": 1.97, "O122": -1.22, "N125": -1.06, "O139": -1.22, "N142": -1.06, "sum over the ligands": -1.11}, "gap_eV": {"r²SCAN+rVV10": 1.96, "HSE06-D3(BJ)": 3.15}, "band_edges_from_the_vacuum_eV": {"r²SCAN+rVV10": {"highest_filled": -4.26, "lowest_empty": -2.29}, "HSE06-D3(BJ)": {"highest_filled": -5.03, "lowest_empty": -1.88}}, "dipole_e_Å": 1.63, "positions_Å": "Ga85 1.63 9.94 12.27; O98 4.38 11.89 12.12; Ga102 7.09 13.05 13.94; Ga104 4.74 10.94 13.60; Ga108 5.75 7.86 13.48; O111 11.57 11.91 14.87; O116 6.04 9.69 13.58; O118 6.04 5.97 13.72; H121 7.07 5.88 13.88; O122 5.63 11.89 14.93; C123 5.09 12.61 16.03; C124 6.28 12.89 16.93; N125 7.32 13.58 16.15; C126 7.16 15.04 16.23; C127 8.66 13.21 16.61; H128 4.36 12.00 16.56; H129 4.59 13.52 15.68; H130 6.69 11.93 17.26; H131 6.00 13.47 17.82; H132 7.39 15.39 17.25; H133 6.12 15.30 16.01; H134 7.83 15.52 15.52; H135 8.78 13.43 17.68; H136 8.83 12.15 16.44; H137 9.38 13.78 16.03; H138 11.05 12.69 15.11; O139 3.11 10.00 13.83; C140 2.94 9.16 14.98; C141 4.19 9.06 15.86; N142 5.15 7.96 15.55; C143 6.45 8.27 16.19; C144 4.62 6.70 16.14; H145 2.64 8.16 14.66; H146 2.13 9.58 15.58; H147 3.87 8.92 16.90; H148 4.76 9.99 15.83; H149 6.87 9.18 15.76; H150 6.31 8.39 17.27; H151 7.14 7.44 16.02; H152 5.33 5.90 15.94; H153 4.51 6.84 17.22; H154 3.68 6.44 15.67"}, {"state": "Hdmae", "formula": "C₄H₁₁NO", "bonded_neighbours_Å": {"H1": "O2 0.97"}, "bader_charges_e": {"H1": 0.57, "O2": -1.14, "N5": -1.05}}]}, "run_times": ["r²SCAN+rVV10 relaxation in our DFT code, with the learned potential PET-MAD choosing the steps, 13 runs (120 to 154 atoms): 58 to 288 s each on 16 vCPUs (AMD EPYC, Intel Xeon).", "r²SCAN+rVV10 single point in our DFT code, with a search for lower electronic states, 13 runs (120 to 154 atoms): 61 to 278 s each on 16 vCPUs (AMD EPYC, Intel Xeon).", "search for low forms with the learned potential PET-MAD and D3(BJ), 6 runs (122 to 154 atoms): 2,298 to 4,132 s each on 16 vCPUs (AMD EPYC).", "search for low forms with the learned potential PET-MAD and D3(BJ) (120 atoms): 2,287 s on 32 vCPUs (AMD EPYC).", "rev-vdW-DF2 single point in our DFT code, with a search for lower electronic states, 3 runs (120 to 154 atoms): 42 to 210 s each on 16 vCPUs (AMD EPYC, Intel Xeon).", "RPBE single point in our DFT code, with a search for lower electronic states, 3 runs (120 to 154 atoms): 30 to 73 s each on 16 vCPUs (AMD EPYC, AMD EPYC 9755).", "HSE06-D3(BJ) single point in our DFT code, with a search for lower electronic states (120 atoms): 12 s on one H200.", "ωB97M-V single point in our DFT code, with a search for lower electronic states (120 atoms): 27 s on one H200.", "HSE06-D3(BJ) single point in our DFT code, with a search for lower electronic states (137 atoms): 19 s on one H100.", "ωB97M-V single point in our DFT code, with a search for lower electronic states (137 atoms): 41 s on one H100.", "HSE06-D3(BJ) single point in our DFT code, with a search for lower electronic states (154 atoms): 702 s on 16 vCPUs (AMD EPYC 9755).", "ωB97M-V single point in our DFT code, with a search for lower electronic states (154 atoms): 1,684 s on 16 vCPUs (Intel Xeon 6975P-C).", "search for a molecule's low forms with the learned potential OrbMol-v2 (17 atoms): 43 s on 8 vCPUs (AMD EPYC).", "r²SCAN+rVV10 relaxation of a molecule in our DFT code, with the learned potential OrbMol-v2 choosing the steps (17 atoms): 22 s on 16 vCPUs (AMD EPYC).", "r²SCAN+rVV10 single point of a molecule in our DFT code, with a search for lower electronic states (17 atoms): 51 s on 8 vCPUs (AMD EPYC).", "rev-vdW-DF2 single point of a molecule in our DFT code, with a search for lower electronic states (17 atoms): 31 s on 8 vCPUs (AMD EPYC).", "RPBE single point of a molecule in our DFT code, with a search for lower electronic states (17 atoms): 18 s on 8 vCPUs (AMD EPYC).", "HSE06-D3(BJ) single point of a molecule in our DFT code, with a search for lower electronic states (17 atoms): 17 s on one H200.", "ωB97M-V single point of a molecule in our DFT code, with a search for lower electronic states (17 atoms): 19 s on one H200."]}